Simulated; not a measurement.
{"material": "β-Al₁.₂₅In₀.₅Ga₀.₂₅O₃/β-Al₀.₅In₀.₂₅Ga₁.₂₅O₃ on β-Ga₂O₃(−201)", "family": "junctions of β-Ga₂O₃'s alloys", "design": {"substrate": "beta-Ga2O3", "face": "-201", "first": "beta-Al1.25In0.5Ga0.25O3", "second": "beta-Al0.5In0.25Ga1.25O3"}, "junction": "β-Al₁.₂₅In₀.₅Ga₀.₂₅O₃/β-Al₀.₅In₀.₂₅Ga₁.₂₅O₃ on β-Ga₂O₃(−201)", "structure": "β-gallia", "substrate": "β-Ga₂O₃", "face": "(−201)", "method": {"program": "dft", "version": "0.2.0 for most permittivities and relaxations of superlattices", "settings": "PAW at 520 eV. Each layer is relaxed in r²SCAN as a strained bulk crystal. Its band edges are those of a dielectric-dependent hybrid, which is PBE0 with its share of exact exchange set once to the inverse of the layer's electronic permittivity in r²SCAN. r²SCAN adds the shifts from a finer k-mesh and from spin–orbit coupling. The potentials at the atoms of an r²SCAN superlattice line up the two layers, whose middles are held while the interfaces relax, and the barriers are the mean of its two interfaces'."}, "check_against_measurements": {"summary": "The barrier for electrons was compared with 10 measured junctions of β-(Al,Ga)₂O₃ on β-Ga₂O₃ (Bhuiyan et al., 2020, 2021 and 2023; Wakabayashi et al., 2018), each a valence offset from photoemission plus measured gaps, with up to 52% Al, which was rounded to eighths. Its mean error was 0.07 eV in a value and 0.12 eV in a change between two junctions, but nine of the ten come from one laboratory and are uncertain by 0.15 to 0.2 eV, and four are on (100), which isn't offered here since its calculated value depends by up to 0.2 eV on where the alloy's cell is cut. The barrier for holes, on which the type of alignment rests, failed its check, and the face's effect, alloys with In or more Al, other substrates and the gaps are unchecked.", "properties": {"barrier for electrons": {"bar": "met", "least_change_taken_as_resolved": "0.2 eV"}}, "failed": {"barrier for holes": "an error in a change of 0.133 eV, against a bar of 0.06 and 0.125 for predicting no change"}}, "warnings": "An alloy is one small ordered cell, the interfaces are undoped, and the atoms don't vibrate. Whether a layer could be grown, or would relax its strain, separate or take another structure, is untested.", "definitions": "The barrier for electrons is the second layer's conduction edge less the first's, and that for holes is the first's valence edge less the second's. Of the four methods, the last is the result, and the only one that the check against measurements speaks of. The substrate only sets the lattice in the plane. Strain is positive under tension, against a lattice that in an alloy is interpolated linearly between calculated ones.", "barriers_from_the_first_layer_into_the_second_eV": {"r²SCAN": {"electrons": -0.351, "holes": 0.153}, "HSE06": {"electrons": -0.292, "holes": 0.126}, "dielectric-dependent hybrid": {"electrons": -0.366, "holes": -0.037}, "that hybrid with spin–orbit coupling": {"electrons": -0.366, "holes": -0.037}}, "calculated_alignment": "between straddling and staggered, as one barrier is under 0.1 eV", "layers": [{"material": "β-Al₁.₂₅In₀.₅Ga₀.₂₅O₃", "is_an_ordered_model_of_an_alloy": true, "strains_along_the_cell_vectors_in_the_plane_percent": [-1.17, -0.43], "principal_strains_in_the_plane_percent": [-1.17, -0.43], "strain_along_the_growth_percent": 1.04, "mean_bonds_A": {"In–O": 2.131, "Al–O": 1.967, "Al–O in tetrahedra": 1.781, "Ga–O in tetrahedra": 1.821}, "electronic_permittivity_r2scan": 3.32, "share_of_exact_exchange": 0.301, "orbitals_of_the_edges_r2scan": {"valence": {"O 2p": 0.97, "Al 3p": 0.019}, "conduction": {"O 2s": 0.272, "O 2p": 0.119, "In 5s": 0.265, "In 5p": 0.023, "Al 3s": 0.17, "Al 3p": 0.009, "Ga 4s": 0.141}}, "gap_eV": {"r²SCAN": 3.265, "HSE06": 4.337, "dielectric-dependent hybrid": 5.584, "that hybrid with spin–orbit coupling": 5.586}, "structure_before_relaxing_A": {"symbols": ["O", "O", "O", "O", "O", "O", "O", "O", "O", "O", "O", "O", "In", "Al", "In", "Al", "Al", "Al", "Al", "Ga"], "cell": [[14.736743, 0.0, 0.0], [0.0, 3.039, 0.0], [3.444544, 0.0, 4.696088]], "positions": [[3.296923, 0.0, 1.019051], [10.665294, 1.5195, 1.019051], [13.062981, 0.0, 1.033139], [5.694609, 1.5195, 1.033139], [8.222229, 0.0, 1.244463], [15.590601, 1.5195, 1.244463], [9.959059, 0.0, 3.451625], [2.590687, 1.5195, 3.451625], [5.118307, 0.0, 3.662949], [12.486679, 1.5195, 3.662949], [14.884365, 0.0, 3.677037], [7.515993, 1.5195, 3.677037], [5.03116, 0.0, 0.028177], [12.399532, 1.5195, 0.028177], [13.150128, 0.0, 4.667912], [5.781756, 1.5195, 4.667912], [14.736586, 0.0, 1.807994], [7.368214, 1.5195, 1.807994], [3.444702, 0.0, 2.888094], [10.813073, 1.5195, 2.888094]]}, "structure_after_relaxing_A": {"symbols": ["O", "O", "O", "O", "O", "O", "O", "O", "O", "O", "O", "O", "In", "Al", "In", "Al", "Al", "Al", "Al", "Ga"], "cell": [[14.736743, 0.0, 0.0], [0.0, 3.039, 0.0], [3.430184, 0.0, 4.722011]], "positions": [[3.095505, 0.0, 1.123852], [10.918513, 1.5195, 0.992633], [13.229359, -0.0, 0.895846], [5.720578, 1.5195, 1.208305], [8.084279, 0.0, 1.398273], [15.520589, 1.5195, 1.27329], [10.021663, -0.0, 3.37841], [2.645405, 1.5195, 3.436139], [4.931233, 0.0, 3.813893], [12.537197, 1.5195, 3.503108], [15.072173, -0.0, 3.593595], [7.247699, 1.5195, 3.686165], [4.952433, 0.0, 0.028841], [12.579354, 1.5195, -0.063637], [13.196199, 0.0, 4.73338], [5.581914, 1.5195, 4.759197], [14.77426, -0.0, 1.795963], [7.295147, 1.5195, 1.911477], [3.383187, 0.0, 2.924111], [10.882584, 1.5195, 2.827267]]}}, {"material": "β-Al₀.₅In₀.₂₅Ga₁.₂₅O₃", "is_an_ordered_model_of_an_alloy": true, "strains_along_the_cell_vectors_in_the_plane_percent": [-0.81, -0.49], "principal_strains_in_the_plane_percent": [-0.81, -0.49], "strain_along_the_growth_percent": 0.56, "mean_bonds_A": {"In–O": 2.13, "Al–O": 1.953, "Ga–O": 1.993, "Ga–O in tetrahedra": 1.844}, "electronic_permittivity_r2scan": 3.59, "share_of_exact_exchange": 0.278, "orbitals_of_the_edges_r2scan": {"valence": {"O 2p": 0.983, "Ga 3d": 0.01}, "conduction": {"O 2s": 0.295, "O 2p": 0.065, "In 5s": 0.135, "Al 3s": 0.076, "Ga 4s": 0.415, "Ga 4p": 0.009}}, "gap_eV": {"r²SCAN": 3.067, "HSE06": 4.171, "dielectric-dependent hybrid": 5.182, "that hybrid with spin–orbit coupling": 5.183}, "structure_before_relaxing_A": {"symbols": ["O", "O", "O", "O", "O", "O", "O", "O", "O", "O", "O", "O", "In", "Al", "Ga", "Al", "Ga", "Ga", "Ga", "Ga"], "cell": [[14.736743, 0.0, 0.0], [0.0, 3.039, 0.0], [3.447411, 0.0, 4.710045]], "positions": [[3.297545, 0.0, 1.02208], [10.665917, 1.5195, 1.02208], [13.063611, 0.0, 1.03621], [5.695239, 1.5195, 1.03621], [8.222989, 0.0, 1.248162], [15.59136, 1.5195, 1.248162], [9.961166, 0.0, 3.461883], [2.592794, 1.5195, 3.461883], [5.120543, 0.0, 3.673835], [12.488915, 1.5195, 3.673835], [14.88661, 0.0, 3.687966], [7.518238, 1.5195, 3.687966], [5.031177, 0.0, 0.02826], [12.399549, 1.5195, 0.02826], [13.152977, 0.0, 4.681785], [5.784605, 1.5195, 4.681785], [14.73769, 0.0, 1.813368], [7.369318, 1.5195, 1.813368], [3.446465, 0.0, 2.896678], [10.814836, 1.5195, 2.896678]]}, "structure_after_relaxing_A": {"symbols": ["O", "O", "O", "O", "O", "O", "O", "O", "O", "O", "O", "O", "In", "Al", "Ga", "Al", "Ga", "Ga", "Ga", "Ga"], "cell": [[14.736743, 0.0, 0.0], [0.0, 3.039, 0.0], [3.454112, 0.0, 4.717903]], "positions": [[3.11031, 0.0, 1.056234], [10.776393, 1.5195, 0.9615], [13.049876, -0.0, 0.972454], [5.741629, 1.5195, 1.210007], [8.310127, 0.0, 1.256267], [15.54212, 1.5195, 1.235841], [10.129218, -0.0, 3.386073], [2.533009, 1.5195, 3.507521], [5.002428, 0.0, 3.795764], [12.593011, 1.5195, 3.669541], [14.956164, -0.0, 3.687212], [7.335273, 1.5195, 3.676792], [5.019824, -0.0, 0.00072], [12.425003, 1.5195, -0.020959], [13.24002, -0.0, 4.690929], [5.64737, 1.5195, 4.727805], [14.694509, -0.0, 1.818486], [7.435745, 1.5195, 1.824459], [3.382413, 0.0, 2.915677], [10.984115, 1.5195, 2.80671]]}}], "superlattice": {"thicknesses_A": {"β-Al₀.₅In₀.₂₅Ga₁.₂₅O₃": 14.2, "β-Al₁.₂₅In₀.₅Ga₀.₂₅O₃": 14.2}, "atoms_held": [1, 4, 7, 10, 13, 16, 19, 22, 25, 28, 31, 34, 37, 40, 43, 46, 49, 52, 55, 58, 61, 64, 67, 70, 73, 76, 79, 82, 85, 88, 91, 94, 97, 100, 103, 106, 109, 112, 115, 118], "structure_before_relaxing_A": {"symbols": ["O", "O", "O", "O", "O", "O", "O", "O", "O", "O", "O", "O", "O", "O", "O", "O", "O", "O", "O", "O", "O", "O", "O", "O", "O", "O", "O", "O", "O", "O", "O", "O", "O", "O", "O", "O", "In", "In", "In", "Al", "Al", "Al", "Ga", "Ga", "Ga", "Al", "Al", "Al", "Ga", "Ga", "Ga", "Ga", "Ga", "Ga", "Ga", "Ga", "Ga", "Ga", "Ga", "Ga", "O", "O", "O", "O", "O", "O", "O", "O", "O", "O", "O", "O", "O", "O", "O", "O", "O", "O", "O", "O", "O", "O", "O", "O", "O", "O", "O", "O", "O", "O", "O", "O", "O", "O", "O", "O", "In", "In", "In", "Al", "Al", "Al", "In", "In", "In", "Al", "Al", "Al", "Al", "Al", "Al", "Al", "Al", "Al", "Al", "Al", "Al", "Ga", "Ga", "Ga"], "cell": [[14.736743, 0.0, 0.0], [0.0, 3.039, 0.0], [5.916145, 0.0, 28.319742]], "positions": [[3.11031, 0.0, 1.056234], [6.564422, 0.0, 5.774137], [10.018534, 0.0, 10.49204], [10.776393, 1.5195, 0.9615], [14.230505, 1.5195, 5.679403], [2.947874, 1.5195, 10.397306], [13.049876, 0.0, 0.972454], [1.767245, 0.0, 5.690357], [5.221357, 0.0, 10.40826], [5.741629, 1.5195, 1.210007], [9.195741, 1.5195, 5.92791], [12.649853, 1.5195, 10.645813], [8.310127, 0.0, 1.256267], [11.764239, 0.0, 5.97417], [15.218351, 0.0, 10.692073], [0.805377, 1.5195, 1.235841], [4.259489, 1.5195, 5.953744], [7.713601, 1.5195, 10.671647], [10.129218, 0.0, 3.386073], [13.58333, 0.0, 8.103976], [17.037442, 0.0, 12.821879], [2.533009, 1.5195, 3.507521], [5.987121, 1.5195, 8.225424], [9.441233, 1.5195, 12.943327], [5.002428, 0.0, 3.795764], [8.45654, 0.0, 8.513667], [11.910652, 0.0, 13.23157], [12.593011, 1.5195, 3.669541], [16.047123, 1.5195, 8.387444], [4.764492, 1.5195, 13.105347], [14.956164, 0.0, 3.687212], [3.673533, 0.0, 8.405115], [7.127645, 0.0, 13.123018], [7.335273, 1.5195, 3.676792], [10.789385, 1.5195, 8.394695], [14.243497, 1.5195, 13.112598], [5.019824, 0.0, 0.00072], [8.473936, 0.0, 4.718623], [11.928048, 0.0, 9.436526], [18.341148, 1.5195, 28.298783], [1.142372, 1.5195, 4.696944], [4.596484, 1.5195, 9.414847], [13.24002, 0.0, 4.690929], [16.694132, 0.0, 9.408832], [5.411501, 0.0, 14.126735], [5.64737, 1.5195, 4.727805], [9.101482, 1.5195, 9.445708], [12.555594, 1.5195, 14.163611], [14.694509, 0.0, 1.818486], [3.411878, 0.0, 6.536389], [6.86599, 0.0, 11.254292], [7.435745, 1.5195, 1.824459], [10.889857, 1.5195, 6.542362], [14.343969, 1.5195, 11.260265], [3.382413, 0.0, 2.915677], [6.836525, 0.0, 7.63358], [10.290637, 0.0, 12.351483], [10.984115, 1.5195, 2.80671], [14.438227, 1.5195, 7.524613], [3.155596, 1.5195, 12.242516], [13.457841, 0.0, 15.277561], [16.888025, 0.0, 19.999572], [5.581466, 0.0, 24.721583], [6.544106, 1.5195, 15.146342], [9.97429, 1.5195, 19.868353], [13.404474, 1.5195, 24.590364], [8.854952, 0.0, 15.049555], [12.285136, 0.0, 19.771566], [15.71532, 0.0, 24.493577], [16.082914, 1.5195, 15.362014], [4.776355, 1.5195, 20.084025], [8.206539, 1.5195, 24.806036], [3.709872, 0.0, 15.551982], [7.140056, 0.0, 20.273993], [10.57024, 0.0, 24.996004], [11.146182, 1.5195, 15.426999], [14.576366, 1.5195, 20.14901], [18.00655, 1.5195, 24.871021], [5.647256, 0.0, 17.532119], [9.07744, 0.0, 22.25413], [12.507624, 0.0, 26.976141], [13.007741, 1.5195, 17.589848], [16.437925, 1.5195, 22.311859], [19.868109, 1.5195, 27.03387], [15.293569, 0.0, 17.967602], [18.723753, 0.0, 22.689613], [7.417194, 0.0, 27.411624], [8.16279, 1.5195, 17.656817], [11.592974, 1.5195, 22.378828], [15.023158, 1.5195, 27.100839], [10.697766, 0.0, 17.747304], [14.12795, 0.0, 22.469315], [17.558134, 0.0, 27.191326], [17.610035, 1.5195, 17.839874], [6.303476, 1.5195, 22.561885], [9.73366, 1.5195, 27.283896], [15.314769, 0.0, 14.18255], [4.00821, 0.0, 18.904561], [7.438394, 0.0, 23.626572], [8.204947, 1.5195, 14.090072], [11.635131, 1.5195, 18.812083], [15.065315, 1.5195, 23.534094], [8.821792, 0.0, 18.887089], [12.251976, 0.0, 23.6091], [9.766015, 0.0, 0.011369], [15.94425, 1.5195, 18.912906], [19.374434, 1.5195, 23.634917], [2.15173, 1.5195, 0.037186], [10.399853, 0.0, 15.949672], [13.830037, 0.0, 20.671683], [17.260221, 0.0, 25.393694], [17.657483, 1.5195, 16.065186], [6.350924, 1.5195, 20.787197], [9.781108, 1.5195, 25.509208], [13.745523, 0.0, 17.07782], [17.175707, 0.0, 21.799831], [5.869148, 0.0, 26.521842], [6.508177, 1.5195, 16.980976], [9.938361, 1.5195, 21.702987], [13.368545, 1.5195, 26.424998]]}, "structure_after_relaxing_A": {"symbols": ["O", "O", "O", "O", "O", "O", "O", "O", "O", "O", "O", "O", "O", "O", "O", "O", "O", "O", "O", "O", "O", "O", "O", "O", "O", "O", "O", "O", "O", "O", "O", "O", "O", "O", "O", "O", "In", "In", "In", "Al", "Al", "Al", "Ga", "Ga", "Ga", "Al", "Al", "Al", "Ga", "Ga", "Ga", "Ga", "Ga", "Ga", "Ga", "Ga", "Ga", "Ga", "Ga", "Ga", "O", "O", "O", "O", "O", "O", "O", "O", "O", "O", "O", "O", "O", "O", "O", "O", "O", "O", "O", "O", "O", "O", "O", "O", "O", "O", "O", "O", "O", "O", "O", "O", "O", "O", "O", "O", "In", "In", "In", "Al", "Al", "Al", "In", "In", "In", "Al", "Al", "Al", "Al", "Al", "Al", "Al", "Al", "Al", "Al", "Al", "Al", "Ga", "Ga", "Ga"], "cell": [[14.736743, 0.0, 0.0], [0.0, 3.039, 0.0], [5.916145, 0.0, 28.319742]], "positions": [[3.068857, -0.0, 1.039883], [6.564422, 0.0, 5.774137], [10.025825, 0.0, 10.494301], [10.942864, 1.5195, 0.999844], [14.230505, 1.5195, 5.679403], [2.947633, 1.5195, 10.39865], [13.148104, 0.0, 0.889296], [1.767245, 0.0, 5.690357], [5.229224, 0.0, 10.416142], [5.608373, 1.5195, 1.207698], [9.195741, 1.5195, 5.92791], [12.655275, 1.5195, 10.663687], [8.132506, -0.0, 1.32221], [11.764239, 0.0, 5.97417], [15.207716, -0.0, 10.694283], [0.826132, 1.5195, 1.251891], [4.259489, 1.5195, 5.953744], [7.711741, 1.5195, 10.670015], [10.113521, -0.0, 3.350534], [13.58333, 0.0, 8.103976], [17.003676, -0.0, 12.812773], [2.536912, 1.5195, 3.507113], [5.987121, 1.5195, 8.225424], [9.438163, 1.5195, 12.922727], [5.003664, 0.0, 3.787615], [8.45654, 0.0, 8.513667], [11.913098, 0.0, 13.278291], [12.614393, 1.5195, 3.686189], [16.047123, 1.5195, 8.387444], [4.717929, 1.5195, 13.142413], [14.96062, 0.0, 3.693501], [3.673533, 0.0, 8.405115], [7.114338, -0.0, 13.145023], [7.306477, 1.5195, 3.718863], [10.789385, 1.5195, 8.394695], [14.247983, 1.5195, 13.155519], [4.93791, -0.0, -0.032489], [8.473936, 0.0, 4.718623], [11.932915, 0.0, 9.453173], [18.466968, 1.5195, 28.219421], [1.142372, 1.5195, 4.696944], [4.603836, 1.5195, 9.429222], [13.256801, 0.0, 4.713728], [16.694132, 0.0, 9.408832], [5.380501, -0.0, 14.143202], [5.640293, 1.5195, 4.746571], [9.101482, 1.5195, 9.445708], [12.554835, 1.5195, 14.218533], [14.727917, 0.0, 1.826124], [3.411878, 0.0, 6.536389], [6.876613, 0.0, 11.277099], [7.268062, 1.5195, 1.886827], [10.889857, 1.5195, 6.542362], [14.348421, 1.5195, 11.299201], [3.381104, -0.0, 2.898511], [6.836525, 0.0, 7.63358], [10.302512, 0.0, 12.364311], [11.015533, 1.5195, 2.844406], [14.438227, 1.5195, 7.524613], [3.123412, 1.5195, 12.250441], [13.494805, 0.0, 15.289878], [16.888025, 0.0, 19.999572], [5.573085, -0.0, 24.715361], [6.382538, 1.5195, 15.113704], [9.97429, 1.5195, 19.868353], [13.405147, 1.5195, 24.589005], [8.771707, -0.0, 15.112371], [12.285136, 0.0, 19.771566], [15.707737, -0.0, 24.485265], [16.199162, 1.5195, 15.35871], [4.776355, 1.5195, 20.084025], [8.199869, 1.5195, 24.785911], [3.872274, 0.0, 15.487657], [7.140056, 0.0, 20.273993], [10.573428, 0.0, 24.982862], [11.125853, 1.5195, 15.414191], [14.576366, 1.5195, 20.14901], [18.003464, 1.5195, 24.868251], [5.667513, 0.0, 17.575869], [9.07744, 0.0, 22.25413], [12.534769, 0.0, 26.977815], [13.007248, 1.5195, 17.590837], [16.437925, 1.5195, 22.311859], [19.865179, 1.5195, 27.038548], [15.297199, 0.0, 17.970882], [18.723753, 0.0, 22.689613], [7.411548, -0.0, 27.365512], [8.141331, 1.5195, 17.636713], [11.592974, 1.5195, 22.378828], [15.063894, 1.5195, 27.079632], [10.69401, -0.0, 17.743032], [14.12795, 0.0, 22.469315], [17.565945, 0.0, 27.171014], [17.646299, 1.5195, 17.798362], [6.303476, 1.5195, 22.561885], [9.726, 1.5195, 27.237565], [15.392641, 0.0, 14.207723], [4.00821, 0.0, 18.904561], [7.433297, -0.0, 23.608778], [8.085259, 1.5195, 14.166885], [11.635131, 1.5195, 18.812083], [15.058995, 1.5195, 23.521049], [8.806951, -0.0, 18.866789], [12.251976, 0.0, 23.6091], [9.797529, 0.0, 0.006636], [15.952348, 1.5195, 18.897744], [19.374434, 1.5195, 23.634917], [2.148478, 1.5195, -0.017087], [10.367509, -0.0, 15.946526], [13.830037, 0.0, 20.671683], [17.250208, -0.0, 25.373421], [17.802286, 1.5195, 16.008245], [6.350924, 1.5195, 20.787197], [9.776516, 1.5195, 25.46888], [13.748982, 0.0, 17.089504], [17.175707, 0.0, 21.799831], [5.857239, -0.0, 26.504726], [6.474619, 1.5195, 16.951404], [9.938361, 1.5195, 21.702987], [13.403053, 1.5195, 26.421083]]}}, "run_times": ["r²SCAN relaxation of a strained layer in the DFT code, 2 runs (20 atoms): 26 to 32 s each on 16 vCPUs (AMD EPYC).", "r²SCAN bands and permittivity of a strained layer in the DFT code, 2 runs (20 atoms): 62 to 71 s each on 16 vCPUs (AMD EPYC, Intel Xeon).", "r²SCAN, HSE06, dielectric-dependent hybrid and spin–orbit levels of a strained layer in the DFT code, 2 runs (20 atoms): 37 to 43 s each on 16 vCPUs (AMD EPYC).", "r²SCAN relaxation of the superlattice (120 atoms): 94 s on 16 vCPUs (Intel Xeon)."]}